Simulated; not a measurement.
{"series": "B in place of Si at the grain boundaries of CoSi (B20)", "what_changes": "the boundary", "about": "These values are gathered from the members' own records, and the series may have further members that aren't given here. A pair of members is compared in the methods that have both. The methods disagree on it if two put it in opposite orders, each by more than any stated margin, and it's otherwise too close to tell if one is within that margin. Signs are counted likewise. A percentage is null where the mean size is within the margin. Agreement between methods doesn't show that they're right.", "quantities": [{"quantity": "segregation energy, in eV: the guest's lowest form at the boundary less its lowest in the bulk, so negative where it's bound", "methods_and_checks": ["A guest is kept to its named sort of site, in the bulk too, though it may prefer another. In our tests on 6 cases in conducting compounds, twice the area moved the lowest segregation energy by 0.03 eV on average (3% of the mean size, and at most 0.05 eV), and the change in the work of separation by 0.02 eV on average (2% of the mean size, and at most 0.03 eV). Harder searches on other potentials found a form over 0.05 eV lower, in the bulk or at the boundary, in 1 of 20 random cases, and on the faces in 1 of 20. The wider cells were of NiAl, RuAl and TiN, the searches were in those, ZrN and TaN, and neither had a silicide or an antisite. Too few measurements could be compared to pass or fail our segregation energies in conducting compounds. Against the only one, a loosely measured free energy in NiAl, r²SCAN bound the guest too strongly, by 438% of the measured size."], "members": [{"member": "(110) twin boundary"}, {"member": "Σ5 (210) twin boundary"}, {"member": "Σ3 (112) twin boundary"}, {"member": "Σ3 (111) twin boundary"}]}, {"quantity": "change in the ideal work of separation, in eV for each guest, when the boundary is parted into two free faces, with the guest in its lowest form on or just under either face", "methods_and_checks": ["A guest is kept to its named sort of site, in the bulk too, though it may prefer another. In our tests on 6 cases in conducting compounds, twice the area moved the lowest segregation energy by 0.03 eV on average (3% of the mean size, and at most 0.05 eV), and the change in the work of separation by 0.02 eV on average (2% of the mean size, and at most 0.03 eV). Harder searches on other potentials found a form over 0.05 eV lower, in the bulk or at the boundary, in 1 of 20 random cases, and on the faces in 1 of 20. The wider cells were of NiAl, RuAl and TiN, the searches were in those, ZrN and TaN, and neither had a silicide or an antisite. Too few measurements could be compared to pass or fail our changes to cohesion in conducting compounds. r²SCAN had the right sign for 0 of 2 guests that mechanical tests find to strengthen NiAl's boundaries, or for 2 of 2 with the guest left where the cut finds it. No other compound was checked."], "members": [{"member": "(110) twin boundary"}, {"member": "Σ5 (210) twin boundary"}, {"member": "Σ3 (112) twin boundary"}, {"member": "Σ3 (111) twin boundary"}]}]}